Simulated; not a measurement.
{"formula": "Co8RuS8", "space_group": "Fm-3m", "property": "Mössbauer parameters", "of": {"nucleus": "99Ru"}, "method": {"name": "r²SCAN", "program": "dft", "known_error": "In our tests its isomer shifts missed 11 measured ones by 0.06 mm/s on average, of a range of 1.9."}, "notes": ["The parameters are for atoms at rest. Velocities are for the γ ray of 89.4 keV. The coupling is eQVzz, for the excited level's tabulated quadrupole moment Q of +231 mb (Stone, IAEA, INDC(NDS)-0833, 2021).", "The hyperfine field rests on the calculated magnetic order, leaves out its orbital and dipolar parts, which can be as large, and isn't given as a value. In our tests on two oxides, with parallel spins, it was 0.9 and 2.9 times the measured one.", "The isomer shift is against Ru metal, from the density at the nucleus by a straight line that is fitted to the measured shifts of 11 sites. Four of those are complex ions, which we calculated in salts of our own choice. We haven't compared this nucleus's calculated couplings with measured ones.", "The gradients are those of the magnetic state, whose order, uneven filling of the orbitals or slight distortion can give a site a gradient or an asymmetry that the structure's symmetry forbids.", "The remaining notes are on the crystal's structure and ground state.", "r²SCAN puts the magnetic metals Cr, Fe and Co too low in energy beside many of their compounds, so this crystal's energy above the hull may be too high."], "caution": "The crystal's structure or ground state is in some doubt; see the notes after the results.", "structure": {"cell": {"a": 9.826}, "sites": [["Co", "32f", 0.3748, 0.3748, 0.3748], ["Ru", "4a", 0, 0, 0], ["S", "8c", 0.25, 0.25, 0.25], ["S", "24e", 0.2403, 0, 0]], "relaxed_in": "r²SCAN", "starting_structure": "a calculated one from the Materials Project"}, "values": {"sites": {"Ru": {"isomer_shift_mm_per_s": -0.54, "quadrupole_coupling_mm_per_s": -0.04, "Vzz_1e21_V_per_m2": -0.54, "asymmetry": 0.46, "Vzz_axis": "along ⟨100⟩ (towards a neighbouring S)", "contact_hyperfine_field_T": null}}}, "ground_state": {"method": "r²SCAN", "program": "dft", "energy_above_hull_meV_per_atom": 17, "magnetic_order": "antiferromagnetic"}, "notes_on_the_results": {"notes": ["At Ru the calculation gives a contact hyperfine field of zero.", "By Löwdin's projections, Ru's d orbitals hold 7.34 electrons, and dxy + dx²−y² − (dxz + dyz)/2 − dz² is −0.01, with z along the axis of Vzz. These counts move charge from anions to cations, so they compare only between sites with like neighbours, and to about 0.03 electron. A positive imbalance makes Vzz more positive, but uneven p orbitals, which aren't counted, often outweigh it.", "The structure's symmetry would allow no gradient at Ru, but the magnetic order, or a distortion too slight to be shown, breaks that symmetry.", "The remaining notes are on the crystal's structure and ground state.", "DFT often gives a metal weak moments that the real one lacks, so this one's may not be real.", "In its magnetic order, a distortion strains the crystal by up to 0.3%, which is averaged out in the structure that is given."]}, "run_times": {"this_property": ["r²SCAN single point with electric field gradients, 2 runs (34 atoms, spin-polarised): 31 s (108 k-points) and 75 s (216 k-points) on 16 vCPUs (AMD EPYC).", "r²SCAN single point (34 atoms, 216 k-points, spin-polarised): 1.8 min on 16 vCPUs (AMD EPYC).", "Together these used 57 vCPU-minutes."]}}